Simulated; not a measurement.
{"formula": "RuSi2", "space_group": "Cmce", "property": "large polarons", "method": {"name": "r²SCAN, by Fröhlich's model and Feynman's solution of it, from the band masses, the Born charges and the vibrations at Γ", "program": "dft", "known_error": "In our tests on six simple semiconductors and halides, the electrons' coupling lay within 20% of the value that follows from measurements in five (listed by Devreese, arXiv:cond-mat/0004497) and was half of it in CuCl (whose measured phonon we took from memory), and holes, edges of d or f bands and compounds of Pb, Bi or Po weren't tested."}, "notes": ["Masses are in electron masses, at the polar phonons' energy from each band edge, and α is the Fröhlich coupling. The model leaves out short-range forces, which can trap a carrier whatever its α.", "Here k is in the reciprocal vectors of the cell that is given.", "The remaining notes are on the crystal's structure and ground state.", "In an intermetallic compound, boride, carbide or silicide of a transition metal, the gap in r²SCAN can be too wide as well as too narrow."], "caution": "Some of these results are doubtful; see the notes after them.", "structure": {"cell": {"a": 10.136, "b": 8.071, "c": 8.172}, "sites": [["Ru", "8d", 0.2148, 0, 0], ["Ru", "8f", 0, 0.1887, 0.1829], ["Si", "16g", 0.1269, 0.0508, 0.7248], ["Si", "16g", 0.1277, 0.2227, 0.4441]], "relaxed_in": "r²SCAN", "starting_structure": "a calculated one from the Materials Project"}, "values": {"electron_frohlich_coupling": 0.369, "electron_polaron_binding_meV": 19, "electron_polaron_mass_m_e": 0.72, "hole_frohlich_coupling": 0.189, "hole_polaron_binding_meV": 9.8, "hole_polaron_mass_m_e": 0.19, "mean_longitudinal_polar_phonon_meV": 52}, "ground_state": {"method": "r²SCAN", "program": "dft", "energy_above_hull_meV_per_atom": 0, "magnetic_order": "none"}, "notes_on_the_results": {"notes": ["ε∞ is 17.88 and ε₀ is 34.4, and 1/ε∞ − 1/ε₀, as a mean over directions, is 0.0269. The longitudinal polar modes that screen most lie between 46 and 58 meV.", "Electrons, at the zone-boundary point k = (1, 0, 0): the conductivity mass is 0.67, and α uses ⟨√m⟩² = 0.71. Summed over the polar modes, α is 0.37, and with a mean phonon of 52 meV the length √(ħ/2mω) is 10.2 Å. The polaron is bound by 19.1 meV, and its mass is 0.72. Another valley at a point near k = (0.49, 0, 0.36), 0.07 eV further from the gap, is left out.", "Holes, at the zone-boundary point k = (1, 0, 0): the conductivity mass is 0.19, and α uses ⟨√m⟩² = 0.19. Summed over the polar modes, α is 0.19, and with a mean phonon of 52 meV the length √(ħ/2mω) is 19.8 Å. The polaron is bound by 9.8 meV, and its mass is 0.19.", "With so narrow a calculated gap, ε∞ and a light band's mass can be far off, and the polarons' values with them."]}, "run_times": {"this_property": ["r²SCAN DFPT Γ-point phonons, permittivity and Born charges with their ground state (24 atoms, 128 k-points, further k-points of its own for the field's response): 9 s on one H100 GPU.", "r²SCAN single point with band energies, 4 runs (24 atoms, 60 k-points): from 7 s (bands at 19 k-points) to 11 s (bands at 56 k-points) on 16 vCPUs (AMD EPYC), summing to 35 s.", "Together these used 9.3 vCPU-minutes and 9 s of an H100."]}}